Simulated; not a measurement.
{"formula": "Sc6TeO12", "space_group": "R-3", "property": "Bader charges", "method": {"name": "r²SCAN, with Bader's analysis of the density", "program": "our DFT code", "known_error": "In our tests on over 100 crystals, our DFT code's and VASP's mean charges of an element differed by 0.01 e in the median, and by about 0.3 e at most, in perchlorates, where our DFT code's match a calculation with all the electrons."}, "notes": ["A Bader charge is not an oxidation state: in a salt it's usually smaller, and in an alloy it also counts how the atoms share the space.", "Our own script averages the atoms' charges, and gives any maximum of the density on a bond between two like atoms of a non-metal or metalloid to those atoms.", "The values leave out spin–orbit coupling.", "The remaining notes are on the crystal's structure and ground state.", "The gap in r²SCAN is typically 20 to 30% too narrow, by our tests."], "values": {"mean_charges_e": {"Sc": 2.12, "Te": 3.47, "O": -1.35}, "mean_basin_volumes_Å3": {"Sc": 8.5, "Te": 8.4, "O": 13.1}}, "structure": {"cell": {"a": 9.253, "c": 8.736}, "sites": [["Sc", "18f", 0.0341, 0.249, 0.64], ["Te", "3a", 0, 0, 0], ["O", "18f", 0.0252, 0.2182, 0.3959], ["O", "18f", 0.0286, 0.1881, 0.8821]], "relaxed_in": "r²SCAN", "starting_structure": "a calculated one from the Materials Cloud three-dimensional crystals database, as copied in the data set Massive Atomic Diversity"}, "ground_state": {"method": "r²SCAN", "program": "our DFT code", "energy_above_hull_meV_per_atom": 0, "magnetic_order": "none"}, "run_times": {"this_property": ["Our DFT code, r²SCAN single point with Bader charges (19 atoms, 160 k-points): 10 s on 4 vCPUs (AMD EPYC)."]}}